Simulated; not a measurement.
{"formula": "Mg14FeCrO16", "space_group": "Pmmm", "property": "relaxed structure and formation energy", "method": {"name": "r²SCAN+U (U = 2.5 eV on Fe and 1 eV on Cr)", "program": "dft", "known_error": "On oxides and halides with a U in our tests, it missed measured formation enthalpies by 0.03 eV per atom and volumes by 1% on average. Its competing phases and elements may have used any of our builds. Put on one zero, their energies agreed within 0.13 meV per atom in nine of ten, but about one magnetic run in fifty ended in another state."}, "notes": ["A learned potential took the relaxation's first steps, and DFT finished it. No distortion of lower symmetry was looked for, except any that an order of spins or orbitals brings, so the crystal may be unstable against one.", "The hull is built from a list of measured and predicted phases of these elements, in the same method. Most of those were relaxed by a learned potential and then loosely by DFT, which in a few left the potential's cell as it was.", "The energies of the metals with a U, and of O₂, F₂ and Cl₂, each have a shift that is fitted to measured formation enthalpies.", "A label such as Mg1 counts that element's sites, in the structure's order.", "The formation energy is relative to hcp Mg, Fe's fitted energy, Cr's fitted energy and O₂'s fitted energy.", "In our tests on oxides, the gap in r²SCAN with a U missed measured ones by 0.5 eV on average, and was about as often too wide as too narrow.", "r²SCAN+U can choose the wrong magnetic order, or give one to a crystal that really has none.", "With a U, an order of the d orbitals can distort a crystal far more than it really does."], "caution": "Some of these results are doubtful; see the notes after them.", "values": {"formation_energy_eV_per_atom": -2.844, "energy_above_hull_meV_per_atom": 59, "band_gap_eV": 1.52, "density_g_per_cm3": 3.86, "volume_Å3_per_atom": 9.46, "magnetic_order": "antiferromagnetic", "kind_of_order_is_decided_in_this_method": true, "net_moment_μB_per_formula_unit": 0.0, "dimensions_of_bonding": 3, "is_polar": false, "nearest_neighbours_Å": {"Mg–O": 2.01, "Cr–O": 2.07, "Fe–O": 2.08}, "neighbours": {"Mg1 and Mg2": "6 O at 2.01 to 2.11 Å [MgO₆ octahedron]", "Mg3, Mg4, Mg5, Mg6 and Mg7": "6 O at 2.09 to 2.18 Å [MgO₆ octahedron]", "Fe": "6 O (2 at 2.08, 2 at 2.11 and 2 at 2.22 Å) [FeO₆ octahedron]", "Cr": "6 O (2 at 2.07, 2 at 2.11 and 2 at 2.27 Å) [CrO₆ octahedron]", "O1, O4 and O9": "6 Mg at 2.09 to 2.15 Å", "O2": "4 Mg (2 at 2.09 and 2 at 2.14 Å) and 2 Fe at 2.11 Å", "O3": "4 Mg (2 at 2.10 and 2 at 2.18 Å) and 2 Cr at 2.11 Å", "O5": "1 Cr at 2.07 Å and 5 Mg (3 at 2.11 and 2 at 2.15 Å)", "O6 and O7": "1 Fe at 2.08 to 2.22 Å and 5 Mg at 2.07 to 2.14 Å", "O8": "5 Mg (1 at 2.01, 2 at 2.09 and 2 at 2.11 Å) and 1 Cr at 2.27 Å"}, "shortest_distances_of_other_pairs_Å": {"Mg–Mg": 2.97, "Mg–Fe": 2.97, "Mg–Cr": 2.98}, "lowest_mixture_of_other_formulas": [{"formula": "MgO", "space_group": "Fm-3m", "share_of_atoms": 0.875, "formation_energy_eV_per_atom": -3.047, "structure_is_from": "the Materials Project"}, {"formula": "FeCr2O4", "space_group": "I4_1/amd", "share_of_atoms": 0.109, "formation_energy_eV_per_atom": -2.165}, {"formula": "Fe", "share_of_atoms": 0.016}], "energy_above_that_mixture_meV_per_atom": 59}, "structure": {"cell": {"a": 4.223, "b": 8.365, "c": 8.571}, "sites": [["Mg", "1a", 0, 0, 0], ["Mg", "1g", 0, 0.5, 0.5], ["Mg", "2o", 0.5, 0.2493, 0], ["Mg", "2p", 0.5, 0.2499, 0.5], ["Mg", "2s", 0.5, 0, 0.2505], ["Mg", "2t", 0.5, 0.5, 0.254], ["Mg", "4u", 0, 0.2507, 0.2508], ["Fe", "1c", 0, 0, 0.5], ["Cr", "1e", 0, 0.5, 0], ["O", "1b", 0.5, 0, 0], ["O", "1d", 0.5, 0, 0.5], ["O", "1f", 0.5, 0.5, 0], ["O", "1h", 0.5, 0.5, 0.5], ["O", "2m", 0, 0.2526, 0], ["O", "2n", 0, 0.2481, 0.5], ["O", "2q", 0, 0, 0.241], ["O", "2r", 0, 0.5, 0.2651], ["O", "4v", 0.5, 0.2501, 0.2498]], "relaxed_in": "r²SCAN+U (U = 2.5 eV on Fe and 1 eV on Cr)", "before_relaxation": {"source": "a calculated one from the Materials Project", "space_group": "P4/mmm", "cell": {"a": 8.521, "c": 4.309}, "sites": [["Mg", "2e", 0, 0.5, 0.5], ["Mg", "4k", 0.248, 0.248, 0.5], ["Mg", "4l", 0.2483, 0, 0], ["Mg", "4n", 0.2489, 0.5, 0], ["Fe", "1b", 0, 0, 0.5], ["Cr", "1d", 0.5, 0.5, 0.5], ["O", "1a", 0, 0, 0], ["O", "1c", 0.5, 0.5, 0], ["O", "2f", 0, 0.5, 0], ["O", "4j", 0.2504, 0.2504, 0], ["O", "4m", 0.2588, 0, 0.5], ["O", "4o", 0.2522, 0.5, 0.5]]}}, "notes_on_the_results": {"notes": ["The crystal's relaxation began in space group P4/mmm with 32 atoms in the primitive cell, and didn't keep that symmetry.", "Through its 6 O, each Mg shares edges with 10 to 12 Mg, 0 to 2 Fe and 0 to 2 Cr, and corners with 2 to 6 Mg (Mg–O–Mg 173 to 180°), 0 to 2 Fe and 0 to 2 Cr. Through its 6 O, Fe shares edges with 12 Mg, and corners with 4 Mg and 2 Fe (Fe–O–Fe 180°). Through its 6 O, Cr shares edges with 12 Mg, and corners with 4 Mg and 2 Cr (Cr–O–Cr 180°).", "Another structure of this formula, one from the Materials Project in space group P4/mmm, lies 7 meV per atom above the crystal.", "The lowest calculated mixture of competing phases rests on the fitted energy of Fe, with which that metal's compounds are usually off by 0.1 eV for each of its atoms, and seldom by over 0.3. Alloys and other metal-rich compounds of Fe are left out in r²SCAN+U, and one of them might lower the mixture.", "Occupations of the d shells' natural orbitals, out of 1 for each spin, with U = 1 eV on Cr and 2.5 eV on Fe: Fe, majority 1.00 × 4, 0.99 and minority 0.99, 0.15, 0.09, 0.05, 0.04; Cr, majority 1.00, 0.99 × 2, 0.98, 0.22 and minority 0.17, 0.11, 0.07, 0.06 × 2.", "The electrons with a U may settle in several states, and this is the lowest that a search found in this cell. The orbitals with a U have less symmetry than the starting structure, and the atoms were free to follow.", "Whether the band gap is direct is left open, since the calculated cell, of 64 atoms, is nearly 32 copies of a smaller one, whose bands it folds together."]}, "run_times": {"relaxation_and_ground_state": ["The learned potential PET-OMat, first guess at the structure, which DFT may not use (32 atoms): 12 s on 4 vCPUs (AMD EPYC).", "r²SCAN+U single point (32 atoms, 32 k-points, spin-polarised): 93 s on 4 vCPUs (Intel Xeon).", "r²SCAN+U single point (32 atoms, 45 k-points, spin-polarised): 27 s on 16 vCPUs (AMD EPYC).", "r²SCAN+U search for the lowest filling of the orbitals, 3 runs (spin-polarised, light settings): from 7.3 min to 15 min (both of those: 32 atoms, 8 k-points) on 4 vCPUs, summing to 30 min.", "r²SCAN+U single point (32 atoms, 32 k-points, spin-polarised): 40 s on 4 vCPUs (AMD EPYC).", "r²SCAN+U single point, 13 runs (spin-polarised): from 14 s (32 atoms, 45 k-points) to 2.9 min (64 atoms, 32 k-points, light settings) on 16 vCPUs, summing to 12 min.", "r²SCAN+U relaxation, 6 runs (spin-polarised): from 26 s (32 atoms, 72 k-points, 6 steps) to 1.7 min (64 atoms, 60 k-points, 7 steps) on 16 vCPUs, summing to 7.6 min.", "r²SCAN+U single point with band energies, 2 runs (64 atoms, 60 k-points, spin-polarised): 54 s (bands at 25 k-points) and 3.6 min (bands at 53 k-points) on 16 vCPUs.", "Together these used 8.8 vCPU-hours."]}}